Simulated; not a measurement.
{"formula": "Rh5Te8", "space_group": "P-3m1", "property": "optical response and colour of a metal", "method": {"name": "r²SCAN", "program": "dft", "known_error": "In our tests on 21 metals, its reflectance near 633 nm missed the measured one by 4 percentage points in the median, but by 19 to 28 in copper, TiN and AuAl₂, and in an earlier test by 38 in VN."}, "notes": ["The spectrum is that of independent particles, without local fields or spin–orbit coupling. The free electrons' damping isn't calculated, but taken as 0.1 eV. The transitions between bands are smeared by 0.1 eV, and their lifetimes, which would smooth peaks and dips, are left out.", "A reflectance is a flat surface's at normal incidence, and the colour is that of its mirror reflection in daylight. They and ε are means over polarisations. The film is free-standing and has that mean ε, and the sunlight is AM1.5G. The sphere is far smaller than the wavelength, and a value for a range is a mean over photon energy. The dip is the lowest clear local minimum from 390 to 750 nm, and its place is only rough.", "The lowest plasmon is taken as the first energy at which ε₁ rises through zero with an ε₂ under 2, or under 5 if that zero is sharp. The strongest peak of energy loss can lie far higher. Over 8 eV ε₁ often grazes zero, so the plasmon can be many eV wide, and another zero could have counted. Its energy hasn't been tested against measurement."], "values": {"unscreened_plasma_energy_of_free_electrons_eV": 2.95, "least_unscreened_plasma_energy_over_polarisations_eV": 2.69, "polarisation_of_plasmon_and_onset": "across c", "lowest_plasmon_eV": 18.79, "interband_onset_eV": null, "reflectance_percent": {"450 nm": 54, "550 nm": 50, "633 nm": 53, "650 nm": 54}, "permittivity_at_633_nm": {"ε1": -1.5, "ε2": 18}, "dip_in_reflectance": {"wavelength_nm": 520, "reflectance_percent": 48}, "interband_ε2": {"0.5 eV": 53, "0.75 eV": 36, "1 eV": 36, "1.25 eV": 27, "1.5 eV": 26, "2 eV": 17, "3 eV": 12, "5 eV": 7.0}, "plasmonic_quality_−ε1/ε2_at_633_nm": 0.09, "colour_CIELAB": {"L*": 76, "a*": 4, "b*": -2, "C*": 5}, "sunlight_absorbed_by_an_opaque_piece_percent": 43, "daylight_through_a_10_nm_film_percent": 27, "width_of_hyperbolic_range_eV": 0.0, "absorption_of_a_small_sphere_in_water_um2_per_um3": {"400 to 700 nm": 17, "700 to 1350 nm": 5.4}, "mean_interband_ε2_from_800_to_2500_nm": 33}, "structure": {"cell": {"a": 7.951, "c": 5.6}, "sites": [["Rh", "1a", 0, 0, 0], ["Rh", "1b", 0, 0, 0.5], ["Rh", "3e", 0.5, 0, 0], ["Te", "2d", "1/3", "2/3", 0.2441], ["Te", "6i", 0.169, 0.831, 0.7569]], "relaxed_in": "r²SCAN", "starting_structure": "a calculated one, made by putting other elements into a structure from the Materials Project or the Crystallography Open Database and relaxing it with the learned potential PET-OMat"}, "ground_state": {"method": "r²SCAN", "program": "dft", "energy_above_hull_meV_per_atom": 22, "magnetic_order": "none"}, "notes_on_the_results": {"notes": ["The free electrons' plasma energy is 2.95 eV (3.1 across c and 2.7 along c). The plasmon is given for light polarised across c, where the crystal conducts best. That polarisation's ε₁ first rises through zero at 1.34 eV, but with an ε₂ of 24 that is too damped to count as a plasmon. The lowest zero that is sharp, or has little loss, is the plasmon at 18.79 eV.", "For light polarised across c, the ε₂ of the transitions between bands is already over 1 at 0.3 eV, the lowest energy that is looked at, so no onset is given. A clear window, in which it stays under 1 just above the plasmon, is looked for only where the plasmon lies under 5 eV.", "The absorption of a small sphere of it in water has no strong, clear peak between 0.5 and 5 eV, but rises to 67 μm² per μm³ by 5 eV. The sphere's plasmon needs ε₁ near −3.5 and a small ε₂.", "From 3.46 eV to 4.81 eV, ε₁ is negative for one polarisation and positive for another, and that is the widest of several such stretches. But to count as hyperbolic it has to be larger in size than ε₂ in both, and no such range is 0.05 eV wide. Within that stretch it comes nearest at 4.00 eV, where ε is −2.6 + 6.9i across c and 2.7 + 7.1i along c."]}, "run_times": {"this_property": ["r²SCAN single point with independent-particle optics (13 atoms, 243 k-points, 219 bands, k·p interpolation between the k-points): 2.8 min on 4 vCPUs (AMD EPYC)."]}}